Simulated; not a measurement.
{"film": "Rh", "face": "Rh(111)", "precursor": "Rh(acac)(CO)2", "co_reactants": ["CH3CH(CH3)OH"], "abbreviations": {"Hacac": "acetylacetone (enol), C5H8O2", "acac": "acetylacetonate, C5H7O2"}, "about": "A calculated cycle of thermal atomic layer deposition (ALD), in growth on one face of the film itself, so it says nothing of nucleation on another material. Its values are calculated, and use a measurement only where they say so. The precursor and the process may never have been tried, and volatility wasn't calculated. * marks an adsorbed species, (g) a gas and (s) a solid. Formulas show which atoms are joined, and no multiple bonds.", "caveat": "In rev-vdW-DF2's tests of this slab with Cl, CO and an adatom, a finer k-mesh than the energies' moved an energy of adsorption by up to 0.01 eV (0.6%), a wider cell (where the site was the same) by 0.04 eV (2.1%), and more held layers by 0.06 eV (3.0%), where the percentages are of those energies' mean size. The clean slab has no moment in rev-vdW-DF2, but r²SCAN+rVV10 has a magnetic state that is 3 meV an atom lower, which isn't used.", "series": ["Thermal ALD on Rh(111) with CH3CH(CH3)OH, in which the metal's precursor changes", "Thermal ALD on Rh(111) from Rh(acac)(CO)2, in which the co-reactant changes", "Thermal ALD from Rh(acac)(CO)2 and CH3CH(CH3)OH, in which the film or its face changes"], "conditions": "Rh(acac)(CO)2 at 10 Pa for 2 s, then CH3CH(CH3)OH at 100 Pa for 10 s, each followed by 5 s in vacuum.", "method": {"slab": "The slab was cut from the crystal at rev-vdW-DF2's lattice (a = 3.811 Å), and is 6.6 Å thick, with its lowest 50% of atoms held.", "dft": "Plane-wave PAW DFT in our DFT code. Each adsorbed fragment and each step was calculated alone on a slab about 11 to 14 Å wide. Learned potentials proposed poses and paths, and rev-vdW-DF2 gave the structures and the adsorbates' harmonic vibrations. r²SCAN+rVV10, optB88-vdW and RPBE are single points on those. optB88-vdW is close kin to rev-vdW-DF2, so their agreement shows little. RPBE has no dispersion, and can leave a molecule unbound on those structures, which acts as a false barrier to its landing, so its kinetics means little for bulky precursors.", "network": "The steps were listed by rule: the loss of each ligand, the scissions of small fragments, chosen transfers of H and of ligands, and the ways to volatile products. A step outside that list may be faster. A metal complex or silane that any of our cycles doses is taken only in the pose in which it lands, even where a step makes it on the face. Some have a form that is lower by 0.2 to about 2 eV, so such a step can be far too slow. A larger ligand breaks down only by the one or two routes that a rough search with the learned potential PET-MAD found easiest, and takes H in one order. That choice matters: for one Ru precursor, adding other cycles' carbon fragments cut the growth 7 to 600 times, and the precursor's own deposition thousands of times.", "rates": "Harmonic transition-state theory, on the adsorbates' own modes less a saddle's lowest, with those under 50 cm⁻¹ raised to that, and ideal gases with their full entropy. There's no tunnelling, and equivalent paths count once. Diffusion and a molecule's landing in its adsorbed state are assumed to have no barrier. An atom joins or leaves a solid, with no barrier, as a bare adatom. On a flat face a lone one usually lies well above the solid, so the last ligand may leave more easily at a real step or island. A metal atom can also do so with one of the face's O, as at a kink, and in a further run with one halogen. Either can give etching, which may or may not be real. Where DFT's layers of a compound film's own elements, or of Al or Zn, gather into islands, atoms also pass straight between those and the solids, which can speed etching as well as growth, though a step's values are a lone adatom's. Other atoms first have to leave theirs.", "simulation": "Our own mean-field rate equations, with 15 sites a nm² and nothing fitted to measurements, ran from the clean face for up to 100 cycles. Residues can go on building up for thousands, so even a growth that isn't marked as still changing may later fall, or stop. By-products never return, one with a metal, Si or B but no C or H leaves no faster than its vapour pressure in that functional allows (where it isn't also a reactant, and the calculated solids and 100 Pa of O2 can make it up; RPBE's is often many powers of ten above the others', and can give false etching), and the face keeps its structure. In a cycle, residues stay on top and block the face, and a solid that their chemical potentials favour is only noted. The precursor was also run by itself, on the steps that all its cycles on this face share, and once more with its metal's carbides, nitrides, oxides and phosphides free to grow and one atomic layer of the film within reach. Any carbon of its own can also become graphite, with no barrier, in a third such run, and in no other. In those three its own O, and its N except on a nitride, are crowded as its other fragments are. No other solid has a surface of its own, so the model can miss the growth of an oxide that ends a real window. The cycles ended sooner only where they repeated exactly, or were very slow to integrate. Any others are marked as still changing if their deposit varied by over 5% plus 0.005 atoms a nm² in the last 30, unless they swing. A swing's mean can depend on the time steps. Bare foreign adatoms that are under 1e-20 a site name no solid, unless the face also holds islands of them, or bare carbon chains.", "crowding": "A fragment's binding weakens as in DFT's layers of it, or of one with the same two or more atoms other than H, and steeply beyond the densest, which a small cell can make too sharp for a large ligand. Any other, and NH3, is raised by the layer's spreading pressure times its van der Waals footprint, and if it's volatile by at most its binding. Any attraction in DFT's layers is left out, unless single atoms gather into islands. A gas with a calculated vapour pressure counts as volatile above 1e-4 Pa, a sharp switch that can itself start or stop the growth. Only this cycle's own layers lend their curves, so another cycle on this face may crowd the same fragment differently. A molecule that may lie on top of the layer takes almost no room, so one that evaporates slowly can pile up past a layer. A metal complex's saddle is raised as its reactants are, and any other by the mean of its two sides. There are no hydrogen bonds between unlike species, so NH3 and H2O are hindered too much. In 5678 of our rev-vdW-DF2 calculations of a fragment or a saddle in a layer of another, made after this rule was chosen, the mean rise was 0.52 eV, and 0.80 eV by this rule, whose mean error was 0.50 eV (77% of the rises' mean size). 40% of those layers were of O, CO, Cl or F, and 75% on pure metals. A full layer can jam, since a step's products need their whole size in it, which can give a false lack of growth. Growth can be very sensitive to those sizes: making one residue 7% smaller cut one cycle's a hundredfold, and giving fragments that differ only in H their own sizes, in place of one, moved some onsets by over 200 K, in several functionals alike. The model also assumes that H crowds only H, that bare metal atoms crowd only each other, that a co-reactant's own O, N, halogen, Si, B, Al or Zn species crowd only each other (but for O beside a halide or oxide precursor), and that all the rest crowd each other. In DFT's layers those groups do crowd each other. The assumption stands in for a real layer's defects and for reactions on top of it, so the groups' amounts can add up to more than a real face holds. One further run has a single group. Where a layer was calculated in two cells, and its lone fragment binds more strongly in the wider one than in the narrower, that gain is left out, as is any smaller repulsion."}, "checks_against_measurements": ["This model missed our pass mark against published processes (70% of each outcome right, and temperatures within 50 K, better than guessing their median and 75% in order). So did an earlier version, whose cases guided its changes. It ran at its own doses, on flat faces, and is fitted to no case, but wasn't built blind to any. Growth counted, self-limited or not, at any temperature that the paper tried, unless one foreign solid stayed favoured. The figures are rev-vdW-DF2's. Its new cases are too few for a pass. Of 6 processes that grew the metal, it grew it in 3, but all of those are just old cases with one more dose. In 6 that grew an oxide or a nitride, it grew no metal, but nothing else either. For 7 precursors, its temperatures of decomposition were a mean 219 K from the published ones (42% of the absolute temperature; +162 K with its sign), or 120 K (23%; +40 K) if their carbon can become graphite, against 85 K for guessing their median. Many of the published ones are only upper bounds, and one is disputed. On the old cases, which are no test of the changes, it grew the metal in 19 of the 24 that did (RPBE in 4, and rev-vdW-DF2 in 2 if every adsorbate crowds every other), and wrongly in 3 of the 11 that didn't. It was off by 78 K (16%; +58 K) in 18 lowest reported temperatures of growth, against 47 K for guessing, and by 267 K (50%; +255 K) in 8 of decomposition, or 126 K (24%; +37 K) with graphite, against 86 K. Temperatures outside 50 to 650 °C count as those ends, and without graphite 9 of the 15 precursors didn't decompose below 650 °C. Most of the processes that grew the metal burn the ligands of Ru, Rh or Ir, and none confirms the model's growth from a chloride, or of a silicide or an aluminide.", "Against the tabulated enthalpies of 26 whole reactions of 12 precursors (halides, carbonyls and RuO₄), for each molecule of precursor, the mean absolute error was 1.57 eV (47% of the mean size) in rev-vdW-DF2, 1.59 (47%) in r²SCAN+rVV10, 1.94 (57%) in optB88-vdW and 1.76 (52%) in RPBE. Every one was too far uphill in every method, so the methods' spread doesn't show this error. VASP repeated three of them in all but RPBE, and was a further 0.05 to 0.36 eV uphill (2% to 13% of the error). In rev-vdW-DF2, 93 differences between them of over 0.3 eV (5.1 on average) were 15% off, and 95% had the right sign. So rev-vdW-DF2 missed our pass mark (0.5 eV and 15%). For 3 that burn two precursors' ligands, the mean absolute error was 5.53 eV (8.9% of the mean size) in rev-vdW-DF2, 4.46 (7.1%) in r²SCAN+rVV10, 5.67 (9.1%) in optB88-vdW and 4.88 (7.8%) in RPBE. So rev-vdW-DF2 missed our pass mark (the same).", "Against 15 barriers of small molecules on Ru, Rh, Ir and NiAl, derived from measurements (three are those of functionals that match molecular beams, one of them RPBE), the mean absolute error was 0.41 eV (46% of the mean size) in rev-vdW-DF2, 0.50 (55%) in r²SCAN+rVV10, 0.35 (39%) in optB88-vdW and 0.16 (18%) in RPBE. On average rev-vdW-DF2 put the 7 from the gas 0.56 eV (77%) too low, the 5 splittings on the surface 0.29 eV (31%) too low and the 3 recombinations 0.28 eV (22%) too high. In rev-vdW-DF2, 29 differences between them of over 0.2 eV (0.87 on average) were 58% off, and 86% had the right sign. So rev-vdW-DF2 missed our pass mark (0.2 eV and 25%, with differences under 50% off and 85% right in sign). RPBE met it. Trends between faces are barely tested. No measured case had a halogen, a precursor or a large ligand, or was on Mo or a silicide.", "Against 9 binding energies of H, O and small molecules on Ru, Rh and Ir, derived from measurements, the mean absolute error was 0.33 eV (29% of the mean size) in rev-vdW-DF2, 0.49 (43%) in r²SCAN+rVV10, 0.33 (29%) in optB88-vdW and 0.29 (25%) in RPBE. In rev-vdW-DF2, all of them were too strong. RPBE's error is mostly that of NH₃ and two alkanes, which it binds too weakly or not at all. In rev-vdW-DF2, 7 differences between them of over 0.2 eV (0.61 on average) were 25% off, and 100% had the right sign. So rev-vdW-DF2 missed our pass mark (0.2 eV and 25%, with differences under 50% off and 85% right in sign). Trends between faces are barely tested. No measured case had a halogen, a precursor or a large ligand, or was on Mo or a compound."], "this_network": {"fragments": 63, "steps": {"with a saddle": 93}, "layers": 11}, "how_steps_are_given": "Each functional's list is the reaction energy and the barrier (electronic, in eV), and log10 of the rate constant per second at 200, 300 and 400 °C. All are for the bare face, and count from reactants that lie apart, so crowding changes them. A rate is the constant times each reactant's coverage, and a landing's is for one site at its dose's pressure. The bonds and the prefactor are rev-vdW-DF2's, and the prefactor goes with the electronic barrier at 300 °C. The lists of fastest steps rank only scissions, chosen transfers and desorption, and not additions or most other reverse steps, which may be faster.", "cycle": {"simulation": "rev-vdW-DF2's at 250 °C", "outcome": "unlimited growth, with solid C favoured", "its last cycle's balance for each Rh atom, to two figures, without traces but with side reactions, which an endless supply of gas can make huge": "Rh(acac)(CO)2(g) → Rh(s) + 0.4 CH2CO(g) + 1.3 C2H2(g) + 3.6 CO(g) + 1.8 H2(g)", "route": "One closed route along that cycle's net flows, for one unit of Rh. Others run beside it, so its net reaction needn't be the balance. On balance this route takes up no CH3CH(CH3)OH.", "net": {"reaction": "Rh(acac)(CO)2(g) → Rh(s) + 3/2 C2H2(g) + 4 CO(g) + 2 H2(g)", "electronic energy, and free energy at 200, 300 and 400 °C with each gas at 1 bar, in eV": {"rev-vdW-DF2": [8.03, 2.73, 1.8, 0.86], "r²SCAN+rVV10": [8.67, 3.37, 2.44, 1.5], "optB88-vdW": [7.82, 2.52, 1.59, 0.65], "RPBE": [7.28, 1.98, 1.04, 0.11]}, "agreement": "The functionals agree on the sign at 300 °C, where they differ by up to 1.40 eV, or 82% of its mean size.", "by_other_methods": {"about": "Enthalpy at 298 K, partly from measurement. The gases and the solid's free atoms are in each method, in Gaussians, with rev-vdW-DF2's vibrations. The atoms condense by their elements' measured enthalpies of sublimation (CRC Handbook, 2000), and a compound forms from its elements in rev-vdW-DF2. It has no spin–orbit coupling, whose lowering of a heavy atom would put deposition further downhill. No rate or simulation uses it. Against the tabulated enthalpies of 12 reductions of gaseous halides and oxides by H₂, the mean absolute error was 0.46 eV (20% of the mean size) in ωB97M-V, 0.55 (23%) in ωB97M(2) and 0.35 (15%) in CCSD(T). So ωB97M-V missed our pass mark (0.5 eV and 15%). On the 26 reactions by which the slabs' methods were checked, the mean absolute error was 0.72 eV (21% of the mean size) in ωB97M-V, 0.85 (25%) in ωB97M(2) and 0.32 (9.4%) in CCSD(T). On the 3 that burn ligands, the mean absolute error was 1.68 eV (2.7% of the mean size) in ωB97M-V, 1.68 (2.7%) in ωB97M(2) and 0.32 (2.1%) in CCSD(T) (on the 1 that gave a value). No scored case had Rh or Ir.", "enthalpy_at_25_°C_eV": {"CCSD(T)": 5.59, "ωB97M-V": 5.53, "ωB97M(2)": 6.01}}}, "doses": [{"dose": "Rh(acac)(CO)2", "sum": "Rh(acac)(CO)2(g) → Rh(s) + 3/2 C2H2(g) + 4 CO(g) + 2 H2(g)", "steps": [{"step": "Rh(acac)(CO)2(g) → Rh(acac)(CO)2*", "rev-vdW-DF2": [-3.27, 0.0, 3.7, 3.7, 3.6], "r²SCAN+rVV10": [-3.95, 0.0, 3.7, 3.7, 3.6], "optB88-vdW": [-3.27, 0.0, 3.7, 3.7, 3.6], "RPBE": [-0.67, 0.0, 3.7, 3.1, 2.4]}, {"step": "Rh(acac)(CO)2* → Rh(CH3C(O)CHC(CH2)O)(CO)2* + H*", "rev-vdW-DF2": [-0.44, 0.35, 10.5, 10.9, 11.2], "r²SCAN+rVV10": [-0.55, 0.33, 10.7, 11.1, 11.4], "optB88-vdW": [-0.37, 0.43, 9.6, 10.2, 10.6], "RPBE": [-0.31, 0.42, 9.7, 10.3, 10.7], "bonds_at_the_saddle": "C–H 1.41 Å", "log10_prefactor": 14.0}, {"step": "Rh(CH3C(O)CHC(CH2)O)(CO)2* → Rh(CO)2* + CH3C(O)CHC(CH2)O*", "note": "Its top is the highest of several saddles.", "rev-vdW-DF2": [0.36, 1.0, 3.4, 5.2, 6.5], "r²SCAN+rVV10": [0.27, 1.09, 2.4, 4.4, 5.8], "optB88-vdW": [0.47, 1.01, 3.3, 5.2, 6.5], "RPBE": [0.46, 0.9, 4.5, 6.1, 7.3], "bonds_at_the_saddle": "Rh–O 2.11 Å", "log10_prefactor": 14.0}, {"step": "CH3C(O)CHC(CH2)O* → CH2C(O)CHC(CH2)O* + H*", "rev-vdW-DF2": [-0.4, 0.26, 10.7, 10.9, 11.1], "r²SCAN+rVV10": [-0.52, 0.2, 11.3, 11.4, 11.6], "optB88-vdW": [-0.29, 0.39, 9.3, 9.8, 10.2], "RPBE": [-0.12, 0.52, 7.9, 8.7, 9.2], "bonds_at_the_saddle": "C–H 1.44 Å", "log10_prefactor": 13.2}, {"step": "CH2C(O)CHC(CH2)O* → CH2C(O)CHC(CH)O* + H*", "rev-vdW-DF2": [0.54, 1.13, 3.2, 5.1, 6.4], "r²SCAN+rVV10": [0.63, 1.24, 2.0, 4.1, 5.5], "optB88-vdW": [0.62, 1.2, 2.4, 4.4, 5.8], "RPBE": [0.38, 0.99, 4.7, 6.3, 7.4], "bonds_at_the_saddle": "C–H 1.58 Å", "log10_prefactor": 15.0}, {"step": "CH2C(O)CHC(CH)O* → CH2C(O)CHCO* + CH*", "rev-vdW-DF2": [-0.68, 0.52, 7.8, 8.7, 9.4], "r²SCAN+rVV10": [-0.86, 0.52, 7.8, 8.7, 9.4], "optB88-vdW": [-0.59, 0.6, 7.0, 8.1, 8.8], "RPBE": [-0.45, 0.65, 6.4, 7.6, 8.4], "bonds_at_the_saddle": "C–C 1.82 Å", "log10_prefactor": 13.3}, {"step": "CH2C(O)CHCO* → CH2C(CH)O* + CO*", "rev-vdW-DF2": [-0.26, 0.82, 5.4, 6.9, 7.9], "r²SCAN+rVV10": [-0.28, 0.91, 4.4, 6.1, 7.3], "optB88-vdW": [-0.23, 0.81, 5.5, 7.0, 8.0], "RPBE": [-0.44, 0.6, 7.7, 8.8, 9.6], "bonds_at_the_saddle": "C–C 1.83 Å", "log10_prefactor": 14.1}, {"step": "CH2C(CH)O* → CH2C(C)O* + H*", "rev-vdW-DF2": [-0.1, 0.45, 10.3, 10.9, 11.4], "r²SCAN+rVV10": [-0.17, 0.56, 9.1, 10.0, 10.6], "optB88-vdW": [-0.02, 0.47, 10.1, 10.8, 11.3], "RPBE": [-0.04, 0.23, 12.6, 12.9, 13.1], "bonds_at_the_saddle": "C–H 1.55 Å", "log10_prefactor": 14.9}, {"step": "Rh(CO)2* → Rh(CO)* + CO*", "rev-vdW-DF2": [0.16, 0.29, 10.0, 10.6, 11.0], "r²SCAN+rVV10": [0.25, 0.35, 9.4, 10.1, 10.5], "optB88-vdW": [0.13, 0.24, 10.6, 11.0, 11.4], "RPBE": [0.0, 0.12, 11.8, 12.0, 12.2], "bonds_at_the_saddle": "Rh–O 3.14 Å", "log10_prefactor": 13.1}, {"step": "CH2C(C)O* → CH2CO* + C*", "rev-vdW-DF2": [-0.29, 0.55, 8.4, 9.3, 10.0], "r²SCAN+rVV10": [-0.39, 0.65, 7.3, 8.5, 9.3], "optB88-vdW": [-0.27, 0.54, 8.5, 9.4, 10.1], "RPBE": [-0.27, 0.39, 10.1, 10.8, 11.2], "bonds_at_the_saddle": "C–C 1.99 Å", "log10_prefactor": 14.2}, {"step": "CH2CO* → CHCO* + H*", "rev-vdW-DF2": [-0.17, 0.5, 9.6, 10.3, 10.8], "r²SCAN+rVV10": [-0.14, 0.56, 8.9, 9.7, 10.3], "optB88-vdW": [-0.12, 0.55, 9.0, 9.8, 10.4], "RPBE": [-0.26, 0.4, 10.6, 11.2, 11.6], "bonds_at_the_saddle": "C–H 1.54 Å", "log10_prefactor": 14.7}, {"step": "CHCO* → CO* + CH*", "rev-vdW-DF2": [-1.19, 0.24, 11.0, 11.4, 11.7], "r²SCAN+rVV10": [-1.33, 0.2, 11.4, 11.8, 12.0], "optB88-vdW": [-1.13, 0.32, 10.1, 10.7, 11.0], "RPBE": [-1.11, 0.31, 10.2, 10.8, 11.1], "bonds_at_the_saddle": "C–C 1.59 Å", "log10_prefactor": 13.5}, {"step": "Rh(CO)* → Rh* + CO*", "rev-vdW-DF2": [0.14, 0.35, 9.2, 9.9, 10.3], "r²SCAN+rVV10": [0.17, 0.31, 9.6, 10.2, 10.6], "optB88-vdW": [0.18, 0.34, 9.3, 9.9, 10.4], "RPBE": [0.25, 0.42, 8.5, 9.3, 9.8], "bonds_at_the_saddle": "Rh–C 2.54 Å", "log10_prefactor": 12.9}, {"step": "CO* → CO(g)", "times": "4", "rev-vdW-DF2": [2.1, 2.1, -5.7, -1.9, 0.7], "r²SCAN+rVV10": [2.3, 2.3, -7.8, -3.7, -0.8], "optB88-vdW": [2.0, 2.0, -4.6, -1.0, 1.5], "RPBE": [1.58, 1.58, -0.2, 2.7, 4.6], "log10_prefactor": 16.6}, {"step": "C* + H* → CH*", "rev-vdW-DF2": [-0.28, 0.74, 5.5, 6.9, 7.8], "r²SCAN+rVV10": [-0.17, 0.82, 4.7, 6.2, 7.3], "optB88-vdW": [-0.35, 0.74, 5.5, 6.9, 7.9], "RPBE": [-0.37, 0.73, 5.6, 7.0, 8.0], "bonds_at_the_saddle": "C–H 1.61 Å", "log10_prefactor": 13.4}, {"step": "2 CH* → C2H2*", "times": "3/2", "rev-vdW-DF2": [0.46, 1.14, 0.6, 2.8, 4.3], "r²SCAN+rVV10": [0.57, 1.21, -0.1, 2.1, 3.7], "optB88-vdW": [0.4, 1.13, 0.7, 2.9, 4.4], "RPBE": [0.4, 1.13, 0.8, 2.9, 4.4], "bonds_at_the_saddle": "C–C 2.31 Å", "log10_prefactor": 12.8}, {"step": "C2H2* → C2H2(g)", "times": "3/2", "rev-vdW-DF2": [2.86, 2.86, -13.0, -7.8, -4.2], "r²SCAN+rVV10": [3.15, 3.15, -16.1, -10.4, -6.4], "optB88-vdW": [2.71, 2.71, -11.5, -6.6, -3.1], "RPBE": [2.1, 2.1, -5.0, -1.2, 1.5], "log10_prefactor": 17.3}, {"step": "2 H* → H2*, with no saddle by assumption", "times": "2", "note": "Many starts of H2* fell apart as they relaxed on the learned potential PET-MAD, so the simulation lets it split and rejoin with no saddle, beside any path that has one. DFT didn't test that.", "reaction_energy_eV": {"rev-vdW-DF2": 0.57, "r²SCAN+rVV10": 0.62, "optB88-vdW": 0.53, "RPBE": 0.53}}, {"step": "H2* → H2(g)", "times": "2", "rev-vdW-DF2": [0.47, 0.47, 9.4, 10.2, 10.7], "r²SCAN+rVV10": [0.65, 0.65, 7.4, 8.6, 9.3], "optB88-vdW": [0.39, 0.39, 10.3, 10.9, 11.3], "RPBE": [0.22, 0.22, 12.0, 12.3, 12.6], "log10_prefactor": 14.3}, {"step": "Rh* → Rh(s)", "reaction_energy_eV": {"rev-vdW-DF2": -1.55, "r²SCAN+rVV10": -1.62, "optB88-vdW": -1.47, "RPBE": -1.36}}]}]}, "competing_reactions": {"fastest_steps_of_each_reactant_and_ligand": {"Rh(acac)(CO)2*": [{"step": "Rh(acac)(CO)2* → Rh(acac)(CO)* + CO*", "rev-vdW-DF2": [-0.12, 0.24, 10.6, 11.0, 11.3], "r²SCAN+rVV10": [-0.1, 0.23, 10.6, 11.1, 11.4], "optB88-vdW": [-0.08, 0.25, 10.5, 10.9, 11.3], "RPBE": [-0.17, 0.24, 10.6, 11.0, 11.3], "bonds_at_the_saddle": "Rh–C 2.66 Å", "log10_prefactor": 13.1}, {"step": "Rh(acac)(CO)2* → Rh(CH3C(O)CHC(CH2)O)(CO)2* + H*", "values": "as above"}, {"step": "Rh(acac)(CO)2* → Rh(CO)2* + acac*", "note": "Its top is the highest of several saddles.", "rev-vdW-DF2": [0.21, 0.96, 3.4, 5.1, 6.4], "r²SCAN+rVV10": [0.13, 0.95, 3.4, 5.2, 6.4], "optB88-vdW": [0.35, 0.98, 3.1, 4.9, 6.2], "RPBE": [0.41, 0.9, 4.0, 5.6, 6.8], "bonds_at_the_saddle": "Rh–O 2.63 Å", "log10_prefactor": 13.6}, {"step": "Rh(acac)(CO)2* → Rh(acac)(CO)2(g)", "rev-vdW-DF2": [3.27, 3.27, -15.3, -9.2, -5.0], "r²SCAN+rVV10": [3.95, 3.95, -22.5, -15.2, -10.1], "optB88-vdW": [3.27, 3.27, -15.3, -9.3, -5.0], "RPBE": [0.67, 0.67, 12.4, 13.1, 13.1], "log10_prefactor": 19.5}], "CH3CH(CH3)OH*": [{"step": "CH3CH(CH3)OH* → CH3CH(CH3)OH(g)", "rev-vdW-DF2": [0.83, 0.83, 8.3, 9.7, 10.6], "r²SCAN+rVV10": [1.03, 1.03, 6.1, 7.9, 9.1], "optB88-vdW": [0.9, 0.9, 7.6, 9.1, 10.1], "RPBE": [-0.06, 0.0, 13.0, 13.1, 13.1], "log10_prefactor": 17.0}, {"step": "CH3CH(CH3)OH* → CH3CH(CH3)O* + H*", "rev-vdW-DF2": [-0.29, 0.79, 6.6, 7.7, 8.5], "r²SCAN+rVV10": [-0.42, 0.83, 6.2, 7.4, 8.2], "optB88-vdW": [-0.26, 0.84, 6.2, 7.3, 8.1], "RPBE": [0.01, 0.97, 4.8, 6.2, 7.2], "bonds_at_the_saddle": "O–H 1.54 Å", "log10_prefactor": 14.7}, {"step": "CH3CH(CH3)OH* → CH3CH(CH2)OH* + H*", "rev-vdW-DF2": [0.0, 0.68, 6.4, 7.4, 8.1], "r²SCAN+rVV10": [-0.11, 0.63, 6.9, 7.8, 8.5], "optB88-vdW": [0.08, 0.78, 5.2, 6.4, 7.3], "RPBE": [0.27, 0.92, 3.8, 5.2, 6.3], "bonds_at_the_saddle": "C–H 1.49 Å", "log10_prefactor": 13.3}], "acac*": [{"step": "acac* → CH3C(O)CHC(CH2)O* + H*", "rev-vdW-DF2": [-0.29, 0.39, 10.5, 11.1, 11.4], "r²SCAN+rVV10": [-0.41, 0.32, 11.2, 11.6, 11.9], "optB88-vdW": [-0.25, 0.46, 9.8, 10.4, 10.9], "RPBE": [-0.26, 0.43, 10.1, 10.7, 11.2], "bonds_at_the_saddle": "C–H 1.42 Å", "log10_prefactor": 14.5}], "CO*": [{"step": "CO* → CO(g)", "values": "as above"}, {"step": "CO* → C* + O*", "rev-vdW-DF2": [0.96, 2.8, -16.9, -11.8, -8.2], "r²SCAN+rVV10": [0.79, 2.83, -17.2, -12.1, -8.4], "optB88-vdW": [1.0, 2.84, -17.4, -12.2, -8.5], "RPBE": [1.24, 3.04, -19.5, -13.9, -10.0], "bonds_at_the_saddle": "C–O 1.86 Å", "log10_prefactor": 12.8}]}, "the_precursor_alone": {"about": "One dose and purge of the precursor on the clean face at 400 °C, in rev-vdW-DF2's simulation.", "gases_given_off_less_taken_up_per_nm2": {"CO(g)": 180, "H2(g)": 93, "C2H2(g)": 57, "Rh(acac)(CO)2(g)": -51, "CH2CO(g)": 30}, "left_on_each_nm2": {"C2*": 4.8, "C*": 1.1, "CHC*": 0.07}, "one_of_its_routes": "Rh(acac)(CO)2(g) → Rh(s) + CH2CO(g) + C2H2(g) + 3 CO(g) + 3/2 H2(g)", "steps": [{"step": "Rh(acac)(CO)2(g) → Rh(acac)(CO)2*", "values": "as above"}, {"step": "Rh(acac)(CO)2* → Rh(CH3C(O)CHC(CH2)O)(CO)2* + H*", "values": "as above"}, {"step": "Rh(CH3C(O)CHC(CH2)O)(CO)2* → Rh(CO)2* + CH3C(O)CHC(CH2)O*", "values": "as above"}, {"step": "CH3C(O)CHC(CH2)O* → CH2C(O)CHC(CH2)O* + H*", "values": "as above"}, {"step": "CH2C(O)CHC(CH2)O* → CH2C(O)CHC(CH)O* + H*", "values": "as above"}, {"step": "CH2C(O)CHC(CH)O* → CH2C(O)CHCO* + CH*", "values": "as above"}, {"step": "CH2C(O)CHCO* → CH2C(CH)O* + CO*", "values": "as above"}, {"step": "CH2C(CH)O* → CH2C(C)O* + H*", "values": "as above"}, {"step": "Rh(CO)2* → Rh(CO)* + CO*", "values": "as above"}, {"step": "CH2C(C)O* → CH2CO* + C*", "values": "as above"}, {"step": "CH2CO* → CH2CO(g)", "rev-vdW-DF2": [1.78, 1.78, -0.5, 2.7, 4.9], "r²SCAN+rVV10": [2.08, 2.08, -3.7, 0.0, 2.6], "optB88-vdW": [1.71, 1.71, 0.2, 3.3, 5.4], "RPBE": [0.81, 0.81, 9.8, 11.2, 12.1], "log10_prefactor": 18.3}, {"step": "Rh(CO)* → Rh* + CO*", "values": "as above"}, {"step": "CO* → CO(g)", "times": "3", "values": "as above"}, {"step": "C* + H* → CH*", "values": "as above"}, {"step": "2 CH* → C2H2*", "values": "as above"}, {"step": "C2H2* → C2H2(g)", "values": "as above"}, {"step": "2 H* → H2*", "times": "3/2", "rev-vdW-DF2": [0.57, 0.59, 7.6, 8.9, 9.8], "r²SCAN+rVV10": [0.62, 0.63, 7.1, 8.5, 9.4], "optB88-vdW": [0.53, 0.57, 8.1, 9.3, 10.1], "RPBE": [0.53, 0.55, 8.1, 9.3, 10.1], "bonds_at_the_saddle": "H–H 1.17 Å", "log10_prefactor": 14.1}, {"step": "H2* → H2(g)", "times": "3/2", "values": "as above"}, {"step": "Rh* → Rh(s)", "values": "as above"}]}, "by_thermodynamics": {"about": "Each reactant's most favourable overall reaction by itself or with the film, whatever its rate, among the calculated solids and this network's gases, by rev-vdW-DF2's free energy at 300 °C.", "Rh(acac)(CO)2": {"reaction": "Rh(acac)(CO)2(g) → Rh(s) + 13/4 C(s) + 2 CO2(g) + 7/4 CH4(g)", "electronic energy, and free energy at 200, 300 and 400 °C with each gas at 1 bar, in eV": {"rev-vdW-DF2": [-2.56, -4.16, -4.47, -4.76], "r²SCAN+rVV10": [-2.56, -4.16, -4.46, -4.75], "optB88-vdW": [-2.48, -4.07, -4.38, -4.67], "RPBE": [-2.2, -3.8, -4.1, -4.4]}, "agreement": "The functionals agree on the sign at 300 °C, where they differ by up to 0.37 eV, or 9% of its mean size."}, "CH3CH(CH3)OH": {"reaction": "CH3CH(CH3)OH(g) → 1/2 C(s) + 1/2 CO2(g) + 2 CH4(g)", "electronic energy, and free energy at 200, 300 and 400 °C with each gas at 1 bar, in eV": {"rev-vdW-DF2": [-0.65, -1.7, -1.89, -2.07], "r²SCAN+rVV10": [-0.63, -1.68, -1.87, -2.05], "optB88-vdW": [-0.7, -1.75, -1.94, -2.12], "RPBE": [-0.94, -1.99, -2.18, -2.36]}, "agreement": "The functionals agree on the sign at 300 °C, where they differ by up to 0.31 eV, or 16% of its mean size."}}, "decomposition_in_the_gas": {"method": "Single points in Gaussian bases in our DFT code, on PBE0-D3(BJ) structures, for the single steps that a search with the learned potential OrbMol-v2 found likeliest. Saddles have transition-state theory's rates, and bonds that break without one a ceiling, from rejoining at every collision. The rates are for 10 Pa of the vapour in 100 Pa of N2, and are forward ones alone, so less is lost where the products rejoin. Surfaces, chains and routes of several steps aren't counted, and can be far faster. Against 5 measured rates of silanes' and aluminium alkyls' eliminations at high pressure, the rates were off by a mean factor of 18.1 in ωB97M-V, 19.8 in PBE0-D3(BJ) and 86.0 in r²SCAN-D4. As free-energy barriers, in ωB97M-V, 8 differences between them of over 0.2 eV (0.68 on average) were 29% off, and 100% had the right sign. So ωB97M-V missed our pass mark (tenfold, with differences under 50% off and 85% right in sign). No transition metal's rate was checked, nor the slowing at low pressure. These rates aren't in the simulation.", "Rh(acac)(CO)2": {"no_result": "It isn't given here."}, "CH3CH(CH3)OH": {"fastest_at_400_°C": "CH3CH(CH3)OH → CH3CHCH2 + H2O", "log10 of the calculated channels' forward rate per second at 200, 300 and 400 °C": {"ωB97M-V": [-16.1, -10.9, -7.3], "PBE0-D3(BJ)": [-15.7, -10.5, -6.9], "r²SCAN-D4": [-14.0, -9.2, -5.6], "ωB97M(2)": [-16.6, -11.3, -7.6], "CCSD(T)": [-16.9, -11.6, -7.8]}}}}, "simulated_growth": {"about": "Simulated every 25 °C. Growth is the metal's atoms a nm² in the last cycle, and counts from 0.15. It's unlimited, as in chemical vapour deposition, if it's over 30 or if a dose of the precursor by itself still deposits over a quarter as much after 200 to 1,900 s of it, on the shared steps, which lack any traps or routes that this cycle's add. That deposit may then still be changing, by tenfold or more. What one reactant deposits otherwise is named at about that share, and etching is a net loss of the metal. Such rates assume an endless supply of gas. Self-limited growth needn't be saturated, since the cycle may clear the residues that stop a reactant by itself. A window is where growth is self-limited, the metal's share of the deposit is within 9 at.% of the film's, the precursor doesn't go on depositing with its residues, and no foreign solid is named. One is named only if it's favoured at the end of every dose (in unlimited growth, of the precursor's), among the elements and the incomplete set of compounds, nearly all binary, that were calculated. The face also has to hold over one atom a nm² of each of its foreign elements, even if only in whole ligands, so a solid may be favoured within a window too. Of several, the one that gains most for each of its atoms is named, though another may be more stable. All four functionals put every checked deposition from a halide, a carbonyl or RuO4 too far uphill, by about half of its enthalpy's mean size, so a lack of growth, or etching, may be false even where they agree.", "doubt": "The precursor's carbon has no sink in the model's main runs, so any that stays shuts the face, and limits the growth by assumption. A lack of deposition by the precursor alone, or a window's upper end, is therefore no sign that it's stable. In the other limit, if its carbon can also become graphite with no barrier, which may be too easy, the precursor alone first goes on depositing at 150 °C in rev-vdW-DF2. Only bare C atoms and chains become graphite, so any other fragments can jam the face, and delay that by over 100 K. Near or below the simulated amounts of CHC*, DFT's layers rebuild the face or react, so their saturation is unsure, and a real face may go on reacting.", "rev-vdW-DF2": {"outcomes": {"50 to 225 °C": "no growth of Rh, with solid C favoured", "250 to 650 °C": "unlimited growth, with solid C favoured"}, "°C": [100, 150, 200, 250, 300, 350, 400], "Rh in a cycle": [0.013, 0, 0.034, 0.32, 1.6, 11, 46], "Rh from the precursor alone, with no sink for its carbon": [0.0079, 0, 0.009, 0.26, 1.7, 11, 47], "Rh from the precursor alone, if its residues can form solids, and its carbon graphite, with no barrier": [0.013, 1.1, 26, 460, 4900, 30000, 100000], "C left in broken ligands by its first dose": [5.2, 6.8, 14, 12, 11, 11, 11], "at_225_°C_where_the_cycles_give_no_growth": {"left_on_each_nm2": {"CHC*": 4.4, "CH*": 1.1, "C2*": 0.81, "CH3C*": 0.26}, "most_limiting_step": "C2H2* → C2H2(g), in the dose and purge of CH3CH(CH3)OH. Its barrier on the bare face is 2.86 eV. Made ten times faster both ways, it raises the growth a few cycles later from 0.14 to 0.65, the most of 16 tried that pile up no residue. Over the last 20 of 200 more cycles the mean growth is 0.65 with that haste, and 0.14 without."}}, "r²SCAN+rVV10": {"outcomes": {"50 to 250 °C": "no growth of Rh, with solid C favoured", "275 to 650 °C": "unlimited growth, with solid C favoured"}, "°C": [100, 150, 200, 250, 300, 350, 400], "Rh in a cycle": [0, 0, 0, 0.087, 0.42, 2.2, 14], "Rh from the precursor alone, with no sink for its carbon": [0, 0.029, 0, 0.042, 0.4, 2.4, 14], "Rh from the precursor alone, if its residues can form solids, and its carbon graphite, with no barrier": [0.0082, 0.077, 3.3, 69, 860, 7000, 40000], "C left in broken ligands by its first dose": [8.6, 6.2, 9.4, 14, 12, 12, 12], "at_250_°C_where_the_cycles_give_no_growth": {"left_on_each_nm2": {"CHC*": 4.5, "C2*": 1.0, "CH*": 0.88, "CH3C*": 0.41}, "most_limiting_step": "C2H2* → C2H2(g), in the dose and purge of CH3CH(CH3)OH. Its barrier on the bare face is 3.15 eV. Made ten times faster both ways, it raises the growth a few cycles later from 0.087 to 0.47, the most of 16 tried that pile up no residue. Over the last 20 of 200 more cycles the mean growth is 0.47 with that haste, and 0.087 without."}}, "optB88-vdW": {"outcomes": {"50 to 175 °C": "no growth of Rh, with solid C favoured", "200 to 650 °C": "unlimited growth, with solid C favoured"}, "°C": [100, 150, 200, 250, 300, 350, 400], "Rh in a cycle": [0.014, 0.0062, 0.33, 2.7, 22, 140, 510], "Rh from the precursor alone, with no sink for its carbon": [0.021, 0, 0.16, 2.5, 22, 140, 510], "Rh from the precursor alone, if its residues can form solids, and its carbon graphite, with no barrier": [0.02, 2.9, 15, 160, 2500, 26000, 120000], "still_changing_in_the_last_cycle": "100 °C", "earlier_cycles_that_did_grow_where_the_last_doesn't,_if_ten_or_more": {"125 °C": 11}, "C left in broken ligands by its first dose": [9.2, 9.7, 15, 12, 11, 10, 10], "at_175_°C_where_the_cycles_give_no_growth": {"left_on_each_nm2": {"CH3C*": 5.4, "CHC*": 1.3, "CH*": 0.59, "CH2C*": 0.23}, "most_limiting_step": "C2H2* → C2H2(g), in the dose and purge of CH3CH(CH3)OH. Its barrier on the bare face is 2.71 eV. Made ten times faster both ways, it raises the growth a few cycles later from 0.058 to 0.18, the most of 16 tried that pile up no residue. Over the last 20 of 200 more cycles the mean growth is 0.18 with that haste, and 0.058 without."}}, "RPBE": {"outcomes": {"50 to 650 °C": "no growth of Rh, with solid C favoured"}, "°C": [100, 150, 200, 250, 300, 350, 400], "Rh in a cycle": [0, 0, 0, 0, 0, 0, 0], "Rh from the precursor alone, with no sink for its carbon": [0.0064, 0, 0, 0, 0, 0, 0], "Rh from the precursor alone, if its residues can form solids, and its carbon graphite, with no barrier": [0.021, 0.55, 3.9, 23, 150, 210, 120], "C left in broken ligands by its first dose": [1.8, 1.8, 2.5, 3.0, 2.8, 2.6, 2.5], "at_400_°C_where_the_cycles_give_no_growth": {"left_on_each_nm2": {"C*": 3.9, "C2*": 0.12}, "most_limiting_step": "The face is still slowly filling with C, of which the doses remove less than they bring."}}, "rev-vdW-DF2, if every adsorbate crowds every other": {"50 to 200 °C": "no growth of Rh, with solid C favoured", "225 to 650 °C": "unlimited growth, with solid C favoured"}}, "one_simulated_cycle": {"about": "Cycle 22 of rev-vdW-DF2's simulation at 250 °C, on each nm². Only the largest amounts are given.", "doses": [{"dose": "Rh(acac)(CO)2", "gases_given_off_less_taken_up": {"CO(g)": 1.1, "Rh(acac)(CO)2(g)": -0.32, "H2(g)": 0.29, "C2H2(g)": 0.29, "CH2CO(g)": 0.13}, "left_after_its_purge": {"CHC*": 4.1, "C2*": 1.2, "CH*": 1.0, "CH3C*": 0.12, "C*": 0.065}}, {"dose": "CH3CH(CH3)OH", "gases_given_off_less_taken_up": {"H2(g)": 0.28, "C2H2(g)": 0.12}, "left_after_its_purge": {"CHC*": 3.6, "C2*": 1.7, "CH*": 1.0, "C*": 0.11}}]}, "simulated_window_up_to_400_°C": {"rev-vdW-DF2": "none", "r²SCAN+rVV10": "none", "optB88-vdW": "none", "RPBE": "none", "agreement": "No functional has one.", "rev-vdW-DF2, if every adsorbate crowds every other": "none"}}